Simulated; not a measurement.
{"formula": "AlSiP", "space_group": "R3m", "property": "electric field gradients and quadrupole couplings", "method": {"name": "r²SCAN", "program": "dft", "known_error": "In our tests on 74 crystals, 83 quadrupole couplings of various elements lay typically 10% from the measured ones, and within 25% four times in five, though small ones can be far off."}, "notes": ["The gradients are for atoms at rest. Vzz is the tensor's principal value of largest size. A coupling is the size of eQVzz/h, for the isotope's tabulated quadrupole moment Q (Stone, IAEA, INDC(NDS)-0833, 2021). A site's number counts its element's sites in the structure's order.", "The remaining notes are on the crystal's structure and ground state.", "The gap in r²SCAN is typically 20 to 30% too narrow, by our tests."], "structure": {"cell": {"a": 3.856, "c": 28.693}, "sites": [["Al", "3a", 0, 0, 0], ["Al", "3a", 0, 0, 0.4445], ["Si", "3a", 0, 0, 0.2194], ["Si", "3a", 0, 0, 0.9133], ["P", "3a", 0, 0, 0.1397], ["P", "3a", 0, 0, 0.3623]], "relaxed_in": "r²SCAN", "starting_structure": "a calculated one from the Alexandria database"}, "values": {"sites": {"Al1": {"Vzz_1e21_V_per_m2": -0.99, "asymmetry": 0.0, "Vzz_axis": "along c (towards a neighbouring Si)", "isotope": "27Al", "quadrupole_coupling_size_MHz": 3.5, "highest_NQR_line_MHz": 1.05}, "Al2": {"Vzz_1e21_V_per_m2": -0.5, "asymmetry": 0.0, "Vzz_axis": "along c (towards a neighbouring P)", "isotope": "27Al", "quadrupole_coupling_size_MHz": 1.78, "highest_NQR_line_MHz": 0.535}, "Si1": {"Vzz_1e21_V_per_m2": 3.51, "asymmetry": 0.0}, "Si2": {"Vzz_1e21_V_per_m2": -2.31, "asymmetry": 0.0}, "P1": {"Vzz_1e21_V_per_m2": 3.46, "asymmetry": 0.0}, "P2": {"Vzz_1e21_V_per_m2": 1.08, "asymmetry": 0.0}}}, "ground_state": {"method": "r²SCAN", "program": "dft", "energy_above_hull_meV_per_atom": 61, "magnetic_order": "none"}, "notes_on_the_results": {"notes": ["By Löwdin's projections, Al1's p orbital along the axis of Vzz holds 0.66 electrons, and the two across it 0.56 each on average; Al2's p orbital along the axis of Vzz holds 0.59 electrons, and the two across it 0.57 each on average. These counts move charge from anions to cations, so they compare only between sites with like neighbours, and to about 0.03 electron. In our tests an imbalance of under 0.2 electron followed the gradient poorly."]}, "run_times": {"this_property": ["r²SCAN single point with electric field gradients (6 atoms, 432 k-points): 5 s on 4 vCPUs (AMD EPYC).", "r²SCAN single point (6 atoms, 432 k-points): 8 s on 4 vCPUs (AMD EPYC).", "Together these used 52 vCPU-seconds."]}}